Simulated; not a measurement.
{"formula": "YCuZn2", "space_group": "Cmcm", "property": "electric field gradients and quadrupole couplings", "method": {"name": "r²SCAN", "program": "dft", "known_error": "In our tests on 74 crystals, 83 quadrupole couplings of various elements lay typically 10% from the measured ones, and within 25% four times in five, though small ones can be far off."}, "notes": ["The gradients are for atoms at rest. Vzz is the tensor's principal value of largest size. A coupling is the size of eQVzz/h, for the isotope's tabulated quadrupole moment Q (Stone, IAEA, INDC(NDS)-0833, 2021)."], "caution": "Some of these results are doubtful; see the notes after them.", "values": {"sites": {"Y": {"Vzz_1e21_V_per_m2": 3.45, "asymmetry": 0.77}, "Cu": {"Vzz_1e21_V_per_m2": 5.14, "asymmetry": 0.19, "Vzz_axis": "along b (towards a neighbouring Y)", "isotope": "63Cu", "quadrupole_coupling_size_MHz": 27.3, "highest_NQR_line_MHz": 13.8}, "Zn": {"Vzz_1e21_V_per_m2": -2.89, "asymmetry": 0.96, "isotope": "67Zn", "quadrupole_coupling_size_MHz": 8.52, "highest_NQR_line_MHz": 2.27}}}, "structure": {"cell": {"a": 4.208, "b": 9.512, "c": 6.89}, "sites": [["Y", "4c", 0, 0.0737, 0.25], ["Cu", "4c", 0, 0.7824, 0.25], ["Zn", "8f", 0, 0.3617, 0.0593]], "relaxed_in": "r²SCAN", "starting_structure": "a calculated one from the Alexandria database"}, "ground_state": {"method": "r²SCAN", "program": "dft", "energy_above_hull_meV_per_atom": 24, "magnetic_order": "none"}, "notes_on_the_results": {"notes": ["By Löwdin's projections, Cu's d orbitals hold 9.75 electrons, and dxy + dx²−y² − (dxz + dyz)/2 − dz² is +0.02, with z along the axis of Vzz. These counts move charge from anions to cations, so they compare only between sites with like neighbours, and to about 0.03 electron. A positive imbalance makes Vzz more positive, but uneven p orbitals, which aren't counted, often outweigh it.", "At Y and Zn, a coarser mesh of k-points may change the gradient by up to a quarter, or by 0.04 × 10²¹ V/m² where it is small.", "Where the asymmetry is near 1, Vzz's sign and axis say little."]}, "run_times": {"this_property": ["r²SCAN single point with electric field gradients, 2 runs (8 atoms): 7 s (1,350 k-points) and 21 s (2,880 k-points) on 16 vCPUs (AMD EPYC).", "r²SCAN single point (8 atoms, 800 k-points): 34 s on 4 vCPUs (AMD EPYC).", "Together these used 9.7 vCPU-minutes."]}}